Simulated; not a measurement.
{"formula": "AsP5", "space_group": "Cm", "property": "dielectric response", "method": {"name": "r²SCAN perturbation theory for the field, and r²SCAN+rVV10 finite displacements for the vibrations, at 0 K", "program": "dft", "known_error": "In our tests against measurements, in r²SCAN, electronic permittivities of main-group and closed-shell compounds were typically 4% too high (65 crystals), and static ones under 20 were 4% off (85, mostly measured at room temperature)."}, "notes": ["In our tests on crystals that have gaps under 1.5 eV and no Pb or Bi, the electronic permittivity was up to 40% off.", "The indices and the reflectance, at normal incidence, hold well below the gap and above the vibrations, and the polarisability is by Clausius and Mossotti's relation. A single permittivity is a mean over directions, and the single index and the reflectance follow from the mean electronic permittivity. The principal indices are listed lowest first, and the birefringence is their spread.", "Tensors have x along a and y in the plane of a and b, and a Born tensor is that of the atom at its site's listed position, with a row for each direction of the field. An element's sites are numbered in the structure's order.", "The listed frequencies are harmonic, at Γ and transverse, with each degenerate set given once. Stability away from Γ wasn't calculated.", "The static permittivity is for a cell that keeps its shape, so it leaves out any part from a piezoelectric strain."], "caution": "Some of these results are doubtful; see the notes after them.", "structure": {"cell": {"a": 10.765, "b": 3.351, "c": 8.118, "beta": 121.87}, "sites": [["As", "2a", 0, 0, 0], ["P", "2a", 0.0369, 0, 0.4886], ["P", "2a", 0.2589, 0, 0.1387], ["P", "2a", 0.4263, 0, 0.7675], ["P", "2a", 0.6025, 0, 0.701], ["P", "2a", 0.7919, 0, 0.3449]], "relaxed_in": "r²SCAN+rVV10", "starting_structure": "a calculated one from the Alexandria database"}, "values": {"static_permittivity": 12.1, "electronic_permittivity": 11.9, "ionic_permittivity": 0.24, "refractive_index": 3.44, "principal_refractive_indices": [2.972, 3.547, 3.76], "birefringence": 0.788, "reflectance_below_the_gap": 0.302, "electronic_polarisability_Å3_per_formula_unit": 23.3, "static_permittivity_tensor": [[9.53, 0, 1.22], [0, 12.6, 0], [1.22, 0, 14.1]], "electronic_permittivity_tensor": [[9.13, 0, 1.21], [0, 12.6, 0], [1.21, 0, 13.8]], "born_charges_e": [{"site": "As", "mean": 0.7, "tensor": [[0.74, 0, -0.04], [0, 0.52, 0], [0.55, 0, 0.82]]}, {"site": "P1", "mean": 0.13, "tensor": [[0.45, 0, 0.11], [0, -0.03, 0], [0.42, 0, -0.03]]}, {"site": "P2", "mean": -0.3, "tensor": [[-0.24, 0, -0.35], [0, -0.15, 0], [-0.53, 0, -0.5]]}, {"site": "P3", "mean": -0.38, "tensor": [[-0.49, 0, 0.32], [0, -0.36, 0], [0.44, 0, -0.28]]}, {"site": "P4", "mean": -0.07, "tensor": [[-0.22, 0, 0.05], [0, 0, 0], [-0.24, 0, 0]]}, {"site": "P5", "mean": -0.07, "tensor": [[-0.23, 0, -0.08], [0, 0.02, 0], [-0.64, 0, -0.01]]}], "infrared_active_frequencies_cm-1": [87, 129, 134, 159, 173, 212, 325, 350, 370, 400, 409, 419, 431, 461, 478], "permittivity_that_each_adds": [0.1, 0.01, 0.02, 0.0, 0.02, 0.0, 0.05, 0.01, 0.01, 0.0, 0.01, 0.0, 0.01, 0.0, 0.01], "other_optical_frequencies_cm-1": [], "highest_polar_longitudinal_frequency_cm-1": 479}, "ground_state": {"method": "r²SCAN+rVV10", "program": "dft", "energy_above_hull_meV_per_atom": 30, "magnetic_order": "none"}, "notes_on_the_results": {"notes": ["Light that passes straight through the layers has indices of 3.547 and 3.753, which differ by 0.207. The least direct gap is only 0.40 eV in r²SCAN+rVV10, whose gaps are usually too narrow, so the electronic permittivity and the figures that grow with it may be too large. In our tests r²SCAN's ε∞ was 7% above measurement in GaAs, but 29% in Cu₂O, whose band edge has d states.", "For a field straight across the layers the static permittivity is 9.26. Of the 0.24 that the ions add to the mean permittivity, 0.10 comes from the vibration at 87 cm⁻¹ (kinetic energy 87% P and 13% As), 0.05 from that at 325 cm⁻¹ (77% P and 23% As) and 0.02 from that at 173 cm⁻¹ (64% P and 36% As). The polar vibrations' mean frequency, weighted by what each adds and taken over inverse squares, is 121 cm⁻¹.", "The lowest optical vibration's kinetic energy is 87% P and 13% As, and the highest one's 99% P.", "The remaining notes are on the crystal's structure and ground state.", "In r²SCAN+rVV10, a gap as narrow as this crystal's is often half the real one, or less."]}, "run_times": {"this_property": ["r²SCAN+rVV10 finite-difference Γ-point phonons with their ground state (6 atoms, 300 k-points): 1.7 min on 16 vCPUs (Intel Xeon).", "r²SCAN DFPT permittivity and Born charges with their ground state (6 atoms, 300 k-points, further k-points of its own for the field's response): 51 s on 16 vCPUs (AMD EPYC).", "Together these used 41 vCPU-minutes."]}}